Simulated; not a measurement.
{"material": "amorphous Hf₀.₈Zr₀.₂O₁.₂₂N₀.₅₂ on GaN", "family": "amorphous insulators on GaN and silicon carbide", "design": {"channel": "GaN", "host": "Hf", "guest": "Zr", "share": 0.2, "nitrogen": 0.3}, "what": "one periodic stack of amorphous Hf₀.₈Zr₀.₂O₁.₂₂N₀.₅₂ and GaN(0001), with two interfaces", "formula": "Ga120Hf32Zr8H18N144O53", "method": "Quenched from the melt with the learned potential PET-MAD, and partly relaxed in r²SCAN with the channel's inner planes held. The barriers use this stack's line-up, HSE06 edges for the channel, and dielectric-dependent PBE0 edges for the vibrating glass. The channel is two mirrored halves, whose backs are capped with hydrogen and face each other across a gap.", "check_against_measurements": {"summary": "Barriers for holes were compared with 18 photoemission values from three groups, mostly of simple oxides on GaN. A change of insulator within one group's values was 0.63 eV off, against 1.03 eV for predicting no change, but among the metal oxides alone it was hardly better than predicting no change. Barriers for electrons failed the same check (1.6 eV off, no better than no change), and oxynitrides, the interface's own dipole and the other properties are unchecked.", "properties": {"barrier for holes": {"bar": "missed, with an error in a change of 0.63 eV, where 0.5 was allowed and predicting no change gives 1.03", "least_change_taken_as_resolved": "0.65 eV"}}, "failed": {"barrier for electrons": "an error in a change of 1.63 eV, against a bar of 0.50 and 1.60 for predicting no change"}}, "known_limit": "Against 12 measured cases on GaN and SiC, ten of this method's conduction edges were within about 0.8 eV, as often high as low. MgO's was about 3 eV too low, and that of an oxide of Al and Ti 1.5 eV too high. So a change in the barrier for electrons between insulators was no better than predicting none.", "caveats": ["By our own rule, a cell is partly crystallised if its cations' strongest Bragg peak is over half a perfect crystal's. Glassy ones have 0.15 to 0.4 of it, and some lie between.", "The hybrid's gaps of these glasses can miss those of real films by about 2 eV either way. Silica's is 9.9 eV against a measured 8.9 (Afanas'ev and Stesmans, 2000), and MgO's barriers on GaN are 2.3 eV for holes and 0.1 for electrons, against a measured 1.2 and 2.8 (Supardan and colleagues, 2019)."], "against_photoemission": "This very pair wasn't compared. In the check's HfO₂ on GaN, the barrier for holes is 0.31 eV above the median of 2 series of measurements (whose values span 1.3 eV). Nitrogen moves the valence edge, and this design may miss by another amount.", "quench_ps": 13.8, "partly_crystallised": false, "strongest_bragg_peak_of_the_cations": 0.231, "barriers_ev": {"electrons": 0.928, "holes": 0.237}, "r2scan_gap_at_one_k_point_ev": 1.987, "largest_force_left_ev_angstrom": 0.07, "structure_from_learned_potential": {"lattice_angstrom": [[9.567, 5.524, 0.0], [-9.567, 5.524, 0.0], [0.0, 0.0, 44.673]], "sites_fractional": [["Ga", 0.9968, 0.4974, 0.6288], ["Ga", 0.1622, 0.8356, 0.6287], ["Ga", 0.995, 0.9989, 0.6269], ["Ga", 0.1629, 0.331, 0.6291], ["Ga", 0.3305, 0.6674, 0.6277], ["Ga", 0.3322, 0.1642, 0.6246], ["Ga", 0.4966, 0.4983, 0.6282], ["Ga", 0.6578, 0.8329, 0.6272], ["Ga", 0.4919, 0.9971, 0.6294], ["Ga", 0.6655, 0.3347, 0.6265], ["Ga", 0.8321, 0.6653, 0.6283], ["Ga", 0.8304, 0.1676, 0.6269], ["N", 0.1623, 0.6666, 0.6145], ["N", 0.3288, 0.996, 0.6127], ["N", 0.1626, 0.1646, 0.6133], ["N", 0.3304, 0.4998, 0.6144], ["N", 0.494, 0.8335, 0.613], ["N", 0.4997, 0.335, 0.6129], ["N", 0.6646, 0.6671, 0.6152], ["N", 0.8277, 0.9989, 0.6136], ["N", 0.6611, 0.1643, 0.614], ["N", 0.833, 0.5008, 0.6134], ["N", 0.9954, 0.8322, 0.6136], ["N", 0.998, 0.3329, 0.6135], ["Ga", 0.166, 0.6666, 0.5704], ["Ga", 0.3328, 0.9985, 0.5695], ["Ga", 0.1658, 0.1666, 0.5696], ["Ga", 0.3327, 0.4999, 0.5703], ["Ga", 0.499, 0.8336, 0.5697], ["Ga", 0.5006, 0.3342, 0.5693], ["Ga", 0.6666, 0.6667, 0.5704], ["Ga", 0.8326, 0.9999, 0.5697], ["Ga", 0.6654, 0.1658, 0.57], ["Ga", 0.834, 0.5004, 0.5698], ["Ga", 0.9997, 0.833, 0.5699], ["Ga", 0.0001, 0.3335, 0.5699], ["N", 0.0, 0.5, 0.5556], ["N", 0.1667, 0.8333, 0.5556], ["N", 0.0, 0.0, 0.5556], ["N", 0.1667, 0.3333, 0.5556], ["N", 0.3333, 0.6667, 0.5556], ["N", 0.3333, 0.1667, 0.5556], ["N", 0.5, 0.5, 0.5556], ["N", 0.6667, 0.8333, 0.5556], ["N", 0.5, 0.0, 0.5556], ["N", 0.6667, 0.3333, 0.5556], ["N", 0.8333, 0.6667, 0.5556], ["N", 0.8333, 0.1667, 0.5556], ["Ga", 0.0, 0.5, 0.5118], ["Ga", 0.1667, 0.8333, 0.5118], ["Ga", 0.0, 0.0, 0.5118], ["Ga", 0.1667, 0.3333, 0.5118], ["Ga", 0.3333, 0.6667, 0.5118], ["Ga", 0.3333, 0.1667, 0.5118], ["Ga", 0.5, 0.5, 0.5118], ["Ga", 0.6667, 0.8333, 0.5118], ["Ga", 0.5, 0.0, 0.5118], ["Ga", 0.6667, 0.3333, 0.5118], ["Ga", 0.8333, 0.6667, 0.5118], ["Ga", 0.8333, 0.1667, 0.5118], ["N", 0.1667, 0.6667, 0.4975], ["N", 0.3333, 1.0, 0.4975], ["N", 0.1667, 0.1667, 0.4975], ["N", 0.3333, 0.5, 0.4975], ["N", 0.5, 0.8333, 0.4975], ["N", 0.5, 0.3333, 0.4975], ["N", 0.6667, 0.6667, 0.4975], ["N", 0.8333, 1.0, 0.4975], ["N", 0.6667, 0.1667, 0.4975], ["N", 0.8333, 0.5, 0.4975], ["N", 0.0, 0.8333, 0.4975], ["N", 1.0, 0.3333, 0.4975], ["Ga", 0.1667, 0.6667, 0.4537], ["Ga", 0.3333, 1.0, 0.4537], ["Ga", 0.1667, 0.1667, 0.4537], ["Ga", 0.3333, 0.5, 0.4537], ["Ga", 0.5, 0.8333, 0.4537], ["Ga", 0.5, 0.3333, 0.4537], ["Ga", 0.6667, 0.6667, 0.4537], ["Ga", 0.8333, 1.0, 0.4537], ["Ga", 0.6667, 0.1667, 0.4537], ["Ga", 0.8333, 0.5, 0.4537], ["Ga", 0.0, 0.8333, 0.4537], ["Ga", 1.0, 0.3333, 0.4537], ["N", 0.0, 0.5, 0.4393], ["N", 0.1667, 0.8333, 0.4393], ["N", 0.0, 0.0, 0.4393], ["N", 0.1667, 0.3333, 0.4393], ["N", 0.3333, 0.6667, 0.4393], ["N", 0.3333, 0.1667, 0.4393], ["N", 0.5, 0.5, 0.4393], ["N", 0.6667, 0.8333, 0.4393], ["N", 0.5, 0.0, 0.4393], ["N", 0.6667, 0.3333, 0.4393], ["N", 0.8333, 0.6667, 0.4393], ["N", 0.8333, 0.1667, 0.4393], ["Ga", 0.0, 0.5, 0.3955], ["Ga", 0.1667, 0.8333, 0.3955], ["Ga", 0.0, 0.0, 0.3955], ["Ga", 0.1667, 0.3333, 0.3955], ["Ga", 0.3333, 0.6667, 0.3955], ["Ga", 0.3333, 0.1667, 0.3955], ["Ga", 0.5, 0.5, 0.3955], ["Ga", 0.6667, 0.8333, 0.3955], ["Ga", 0.5, 0.0, 0.3955], ["Ga", 0.6667, 0.3333, 0.3955], ["Ga", 0.8333, 0.6667, 0.3955], ["Ga", 0.8333, 0.1667, 0.3955], ["N", 0.1667, 0.6667, 0.3812], ["N", 0.3333, 1.0, 0.3812], ["N", 0.1667, 0.1667, 0.3812], ["N", 0.3333, 0.5, 0.3812], ["N", 0.5, 0.8333, 0.3812], ["N", 0.5, 0.3333, 0.3812], ["N", 0.6667, 0.6667, 0.3812], ["N", 0.8333, 1.0, 0.3812], ["N", 0.6667, 0.1667, 0.3812], ["N", 0.8333, 0.5, 0.3812], ["N", 0.0, 0.8333, 0.3812], ["N", 1.0, 0.3333, 0.3812], ["H", 0.3333, 1.0, 0.3584], ["H", 0.1667, 0.1667, 0.3584], ["H", 0.3333, 0.5, 0.3584], ["H", 0.5, 0.8333, 0.3584], ["H", 0.6667, 0.6667, 0.3584], ["H", 0.6667, 0.1667, 0.3584], ["H", 0.8333, 0.5, 0.3584], ["H", 0.0, 0.8333, 0.3584], ["H", 1.0, 0.3333, 0.3584], ["Ga", 0.0052, 0.5022, 0.0005], ["Ga", 0.1746, 0.8358, 0.9994], ["Ga", 0.0135, 0.0081, 0.0023], ["Ga", 0.1733, 0.3348, 0.9967], ["Ga", 0.3383, 0.6668, 0.0009], ["Ga", 0.3395, 0.1712, 0.9976], ["Ga", 0.5069, 0.5014, 0.9992], ["Ga", 0.6702, 0.8375, 0.0001], ["Ga", 0.5062, 0.0038, 0.0006], ["Ga", 0.6735, 0.336, 0.0004], ["Ga", 0.8387, 0.6778, 0.0029], ["Ga", 0.8419, 0.167, 0.0004], ["N", 0.172, 0.6681, 0.0142], ["N", 0.3388, 0.0039, 0.0138], ["N", 0.1771, 0.1742, 0.0147], ["N", 0.3376, 0.5001, 0.0135], ["N", 0.5025, 0.8358, 0.0142], ["N", 0.5061, 0.3346, 0.0142], ["N", 0.6694, 0.6705, 0.0153], ["N", 0.8405, 0.0008, 0.0147], ["N", 0.6741, 0.1691, 0.0146], ["N", 0.8394, 0.507, 0.014], ["N", 0.0105, 0.8385, 0.0149], ["N", 0.0072, 0.3365, 0.0133], ["Ga", 0.1674, 0.6671, 0.0582], ["Ga", 0.334, 0.0011, 0.0576], ["Ga", 0.1691, 0.1688, 0.058], ["Ga", 0.3334, 0.4991, 0.0575], ["Ga", 0.5002, 0.8337, 0.0582], ["Ga", 0.5002, 0.3331, 0.0577], ["Ga", 0.6662, 0.6668, 0.0585], ["Ga", 0.834, 0.9999, 0.0583], ["Ga", 0.6675, 0.1669, 0.0582], ["Ga", 0.8338, 0.5004, 0.0582], ["Ga", 0.0021, 0.8344, 0.0586], ["Ga", 0.0017, 0.3336, 0.0576], ["N", 0.0, 0.5, 0.0725], ["N", 0.1667, 0.8333, 0.0725], ["N", 0.0, 0.0, 0.0725], ["N", 0.1667, 0.3333, 0.0725], ["N", 0.3333, 0.6667, 0.0725], ["N", 0.3333, 0.1667, 0.0725], ["N", 0.5, 0.5, 0.0725], ["N", 0.6667, 0.8333, 0.0725], ["N", 0.5, 0.0, 0.0725], ["N", 0.6667, 0.3333, 0.0725], ["N", 0.8333, 0.6667, 0.0725], ["N", 0.8333, 0.1667, 0.0725], ["Ga", 0.0, 0.5, 0.1163], ["Ga", 0.1667, 0.8333, 0.1163], ["Ga", 0.0, 0.0, 0.1163], ["Ga", 0.1667, 0.3333, 0.1163], ["Ga", 0.3333, 0.6667, 0.1163], ["Ga", 0.3333, 0.1667, 0.1163], ["Ga", 0.5, 0.5, 0.1163], ["Ga", 0.6667, 0.8333, 0.1163], ["Ga", 0.5, 0.0, 0.1163], ["Ga", 0.6667, 0.3333, 0.1163], ["Ga", 0.8333, 0.6667, 0.1163], ["Ga", 0.8333, 0.1667, 0.1163], ["N", 0.1667, 0.6667, 0.1306], ["N", 0.3333, 1.0, 0.1306], ["N", 0.1667, 0.1667, 0.1306], ["N", 0.3333, 0.5, 0.1306], ["N", 0.5, 0.8333, 0.1306], ["N", 0.5, 0.3333, 0.1306], ["N", 0.6667, 0.6667, 0.1306], ["N", 0.8333, 1.0, 0.1306], ["N", 0.6667, 0.1667, 0.1306], ["N", 0.8333, 0.5, 0.1306], ["N", 0.0, 0.8333, 0.1306], ["N", 1.0, 0.3333, 0.1306], ["Ga", 0.1667, 0.6667, 0.1744], ["Ga", 0.3333, 1.0, 0.1744], ["Ga", 0.1667, 0.1667, 0.1744], ["Ga", 0.3333, 0.5, 0.1744], ["Ga", 0.5, 0.8333, 0.1744], ["Ga", 0.5, 0.3333, 0.1744], ["Ga", 0.6667, 0.6667, 0.1744], ["Ga", 0.8333, 1.0, 0.1744], ["Ga", 0.6667, 0.1667, 0.1744], ["Ga", 0.8333, 0.5, 0.1744], ["Ga", 0.0, 0.8333, 0.1744], ["Ga", 1.0, 0.3333, 0.1744], ["N", 0.0, 0.5, 0.1887], ["N", 0.1667, 0.8333, 0.1887], ["N", 0.0, 0.0, 0.1887], ["N", 0.1667, 0.3333, 0.1887], ["N", 0.3333, 0.6667, 0.1887], ["N", 0.3333, 0.1667, 0.1887], ["N", 0.5, 0.5, 0.1887], ["N", 0.6667, 0.8333, 0.1887], ["N", 0.5, 0.0, 0.1887], ["N", 0.6667, 0.3333, 0.1887], ["N", 0.8333, 0.6667, 0.1887], ["N", 0.8333, 0.1667, 0.1887], ["Ga", 0.0, 0.5, 0.2325], ["Ga", 0.1667, 0.8333, 0.2325], ["Ga", 0.0, 0.0, 0.2325], ["Ga", 0.1667, 0.3333, 0.2325], ["Ga", 0.3333, 0.6667, 0.2325], ["Ga", 0.3333, 0.1667, 0.2325], ["Ga", 0.5, 0.5, 0.2325], ["Ga", 0.6667, 0.8333, 0.2325], ["Ga", 0.5, 0.0, 0.2325], ["Ga", 0.6667, 0.3333, 0.2325], ["Ga", 0.8333, 0.6667, 0.2325], ["Ga", 0.8333, 0.1667, 0.2325], ["N", 0.1667, 0.6667, 0.2469], ["N", 0.3333, 1.0, 0.2469], ["N", 0.1667, 0.1667, 0.2469], ["N", 0.3333, 0.5, 0.2469], ["N", 0.5, 0.8333, 0.2469], ["N", 0.5, 0.3333, 0.2469], ["N", 0.6667, 0.6667, 0.2469], ["N", 0.8333, 1.0, 0.2469], ["N", 0.6667, 0.1667, 0.2469], ["N", 0.8333, 0.5, 0.2469], ["N", 0.0, 0.8333, 0.2469], ["N", 1.0, 0.3333, 0.2469], ["H", 0.3333, 1.0, 0.2697], ["H", 0.1667, 0.1667, 0.2697], ["H", 0.3333, 0.5, 0.2697], ["H", 0.5, 0.8333, 0.2697], ["H", 0.6667, 0.6667, 0.2697], ["H", 0.6667, 0.1667, 0.2697], ["H", 0.8333, 0.5, 0.2697], ["H", 0.0, 0.8333, 0.2697], ["H", 1.0, 0.3333, 0.2697], ["N", 0.4791, 0.9999, 0.6721], ["Hf", 0.5863, 0.5939, 0.7062], ["N", 0.6551, 0.65, 0.8471], ["O", 0.2981, 0.8247, 0.9063], ["O", 0.946, 0.1535, 0.7233], ["O", 0.96, 0.0207, 0.9056], ["O", 0.808, 0.2759, 0.8954], ["O", 0.6896, 0.3457, 0.6683], ["N", 0.4143, 0.4061, 0.7277], ["N", 0.4995, 0.1879, 0.7204], ["O", 0.8116, 0.9607, 0.8447], ["N", 0.3723, 0.3533, 0.8445], ["O", 0.4298, 0.4525, 0.7871], ["Hf", 0.1656, 0.1708, 0.9293], ["O", 0.1224, 0.0316, 0.7883], ["Hf", 0.1387, 0.8321, 0.8829], ["O", 0.0817, 0.219, 0.8264], ["O", 0.7633, 0.7918, 0.7084], ["Hf", 0.0553, 0.0798, 0.7508], ["O", 0.9554, 0.969, 0.6683], ["O", 0.1707, 0.3141, 0.9557], ["Zr", 0.2877, 0.4347, 0.8759], ["O", 0.6113, 0.9904, 0.7819], ["O", 0.5193, 0.0252, 0.9581], ["Hf", 0.3035, 0.2849, 0.6914], ["Hf", 0.0899, 0.3876, 0.8064], ["Hf", 0.539, 0.3358, 0.7523], ["O", 0.1672, 0.2983, 0.7712], ["O", 0.8376, 0.6526, 0.671], ["N", 0.6968, 0.3456, 0.9574], ["O", 0.5981, 0.3222, 0.838], ["Hf", 0.1829, 0.6543, 0.9323], ["Hf", 0.4999, 0.0779, 0.8023], ["O", 0.1664, 0.4906, 0.7228], ["Hf", 0.2621, 0.2345, 0.8066], ["O", 0.011, 0.5278, 0.9583], ["O", 0.8713, 0.0559, 0.7766], ["Zr", 0.9795, 0.8379, 0.6969], ["O", 0.9635, 0.3885, 0.8384], ["Hf", 0.1604, 0.6772, 0.6907], ["N", 0.6573, 0.0139, 0.7193], ["Hf", 0.3807, 0.1886, 0.8706], ["O", 0.0012, 0.6612, 0.7209], ["Hf", 0.512, 0.6647, 0.938], ["O", 0.1308, 0.2448, 0.8858], ["N", 0.7032, 0.5212, 0.7295], ["Zr", 0.7994, 0.9851, 0.6939], ["Hf", 0.5281, 0.3552, 0.9325], ["N", 0.5195, 0.1687, 0.9042], ["Hf", 0.7852, 0.3709, 0.8143], ["O", 0.4494, 0.6379, 0.8933], ["Hf", 0.0161, 0.0506, 0.8617], ["O", 0.4873, 0.4809, 0.6698], ["O", 0.0317, 0.0155, 0.9604], ["Hf", 0.8046, 0.6485, 0.8738], ["O", 0.7014, 0.1642, 0.8274], ["O", 0.6544, 0.2412, 0.775], ["O", 0.3737, 0.3297, 0.9034], ["O", 0.8541, 0.5257, 0.8488], ["Hf", 0.478, 0.8391, 0.7004], ["O", 0.6277, 0.9695, 0.889], ["O", 0.189, 0.7645, 0.8454], ["O", 0.3478, 0.1664, 0.6655], ["Hf", 0.5616, 0.4775, 0.8225], ["Hf", 0.3521, 0.0108, 0.933], ["N", 0.0125, 0.7154, 0.7854], ["Hf", 0.6223, 0.7963, 0.8701], ["O", 0.246, 0.5253, 0.8389], ["N", 0.5205, 0.5086, 0.9571], ["N", 0.1582, 0.3162, 0.6711], ["O", 0.708, 0.4879, 0.7903], ["Hf", 0.0197, 0.3384, 0.6964], ["N", 0.6661, 0.8378, 0.9577], ["Zr", 0.8488, 0.8833, 0.9391], ["O", 0.3305, 0.6911, 0.6697], ["Hf", 0.845, 0.5488, 0.9395], ["O", 0.8548, 0.7123, 0.9601], ["N", 0.1482, 0.8409, 0.6719], ["N", 0.3067, 0.8818, 0.7935], ["N", 0.3022, 0.8268, 0.7225], ["Zr", 0.6985, 0.1785, 0.9378], ["Hf", 0.3224, 0.5006, 0.7519], ["Zr", 0.3196, 0.0175, 0.7003], ["O", 0.8282, 0.1646, 0.6693], ["O", 0.9181, 0.3424, 0.7822], ["Hf", 0.3198, 0.7219, 0.822], ["O", 0.6274, 0.8437, 0.6686], ["Hf", 0.1853, 0.7332, 0.7622], ["O", 0.8234, 0.3173, 0.7191], ["Zr", 0.8325, 0.6767, 0.7639], ["O", 0.2033, 0.8301, 0.9582], ["N", 0.223, 0.0337, 0.8992], ["Zr", 0.7757, 0.1567, 0.7566], ["Hf", 0.6264, 0.1267, 0.8704], ["O", 0.144, 0.5083, 0.8979], ["O", 0.7252, 0.7555, 0.7831], ["N", 0.9987, 0.4915, 0.6721], ["Hf", 0.1192, 0.8739, 0.815], ["O", 0.4735, 0.6736, 0.7265], ["N", 0.7038, 0.4959, 0.9064], ["Hf", 0.6385, 0.1683, 0.6936], ["O", 0.8374, 0.1565, 0.9591], ["O", 0.4407, 0.0512, 0.8469], ["Hf", 0.7207, 0.9107, 0.8032], ["O", 0.526, 0.8144, 0.8302], ["O", 0.3394, 0.6554, 0.9572], ["Hf", 0.8298, 0.4924, 0.6976], ["O", 0.7345, 0.7643, 0.9028], ["N", 0.9975, 0.6488, 0.9043], ["O", 0.2152, 0.0809, 0.8401], ["N", 0.99, 0.8439, 0.8553], ["O", 0.9621, 0.8733, 0.7421], ["N", 0.182, 0.0878, 0.7155], ["Hf", 0.9568, 0.4592, 0.8792], ["N", 0.3423, 0.1708, 0.9548], ["O", 0.4127, 0.1982, 0.7874], ["N", 0.2368, 0.5963, 0.783]]}, "structure_after_r2scan": {"lattice_angstrom": [[9.567, 5.524, 0.0], [-9.567, 5.524, 0.0], [0.0, 0.0, 44.673]], "sites_fractional": [["Ga", 0.9951, 0.4949, 0.6292], ["Ga", 0.1604, 0.8337, 0.6292], ["Ga", 0.9932, 0.9963, 0.6272], ["Ga", 0.1613, 0.328, 0.6295], ["Ga", 0.3294, 0.6655, 0.6279], ["Ga", 0.3302, 0.1618, 0.6249], ["Ga", 0.4945, 0.4958, 0.6283], ["Ga", 0.6564, 0.8313, 0.6274], ["Ga", 0.4896, 0.9944, 0.6298], ["Ga", 0.6639, 0.3329, 0.6267], ["Ga", 0.8299, 0.6626, 0.6286], ["Ga", 0.8289, 0.1652, 0.6269], ["N", 0.1611, 0.6648, 0.6146], ["N", 0.3271, 0.9941, 0.6128], ["N", 0.161, 0.1619, 0.6133], ["N", 0.3287, 0.4976, 0.6145], ["N", 0.4926, 0.8316, 0.613], ["N", 0.4979, 0.3328, 0.613], ["N", 0.6628, 0.6651, 0.6152], ["N", 0.8264, 0.9969, 0.6136], ["N", 0.6597, 0.1625, 0.6141], ["N", 0.8314, 0.4988, 0.6135], ["N", 0.9933, 0.8298, 0.6136], ["N", 0.9967, 0.3306, 0.6136], ["Ga", 0.1658, 0.6667, 0.5707], ["Ga", 0.3328, 0.9984, 0.5697], ["Ga", 0.1656, 0.1664, 0.5698], ["Ga", 0.3325, 0.4998, 0.5705], ["Ga", 0.4987, 0.8336, 0.5698], ["Ga", 0.5003, 0.3339, 0.5695], ["Ga", 0.6665, 0.6666, 0.5705], ["Ga", 0.8326, 0.9997, 0.5699], ["Ga", 0.6653, 0.1656, 0.5702], ["Ga", 0.8339, 0.5002, 0.57], ["Ga", 0.9996, 0.8329, 0.5701], ["Ga", 0.0001, 0.3335, 0.5701], ["N", 0.0, 0.5, 0.5556], ["N", 0.1667, 0.8333, 0.5556], ["N", 0.0, 0.0, 0.5556], ["N", 0.1667, 0.3333, 0.5556], ["N", 0.3333, 0.6667, 0.5556], ["N", 0.3333, 0.1667, 0.5556], ["N", 0.5, 0.5, 0.5556], ["N", 0.6667, 0.8333, 0.5556], ["N", 0.5, 0.0, 0.5556], ["N", 0.6667, 0.3333, 0.5556], ["N", 0.8333, 0.6667, 0.5556], ["N", 0.8333, 0.1667, 0.5556], ["Ga", 0.0, 0.5, 0.5118], ["Ga", 0.1667, 0.8333, 0.5118], ["Ga", 0.0, 0.0, 0.5118], ["Ga", 0.1667, 0.3333, 0.5118], ["Ga", 0.3333, 0.6667, 0.5118], ["Ga", 0.3333, 0.1667, 0.5118], ["Ga", 0.5, 0.5, 0.5118], ["Ga", 0.6667, 0.8333, 0.5118], ["Ga", 0.5, 0.0, 0.5118], ["Ga", 0.6667, 0.3333, 0.5118], ["Ga", 0.8333, 0.6667, 0.5118], ["Ga", 0.8333, 0.1667, 0.5118], ["N", 0.1667, 0.6667, 0.4975], ["N", 0.3333, 1.0, 0.4975], ["N", 0.1667, 0.1667, 0.4975], ["N", 0.3333, 0.5, 0.4975], ["N", 0.5, 0.8333, 0.4975], ["N", 0.5, 0.3333, 0.4975], ["N", 0.6667, 0.6667, 0.4975], ["N", 0.8333, 1.0, 0.4975], ["N", 0.6667, 0.1667, 0.4975], ["N", 0.8333, 0.5, 0.4975], ["N", 0.0, 0.8333, 0.4975], ["N", 1.0, 0.3333, 0.4975], ["Ga", 0.1667, 0.6667, 0.4537], ["Ga", 0.3333, 1.0, 0.4537], ["Ga", 0.1667, 0.1667, 0.4537], ["Ga", 0.3333, 0.5, 0.4537], ["Ga", 0.5, 0.8333, 0.4537], ["Ga", 0.5, 0.3333, 0.4537], ["Ga", 0.6667, 0.6667, 0.4537], ["Ga", 0.8333, 1.0, 0.4537], ["Ga", 0.6667, 0.1667, 0.4537], ["Ga", 0.8333, 0.5, 0.4537], ["Ga", 0.0, 0.8333, 0.4537], ["Ga", 1.0, 0.3333, 0.4537], ["N", 0.0, 0.5, 0.4393], ["N", 0.1667, 0.8333, 0.4393], ["N", 0.0, 0.0, 0.4393], ["N", 0.1667, 0.3333, 0.4393], ["N", 0.3333, 0.6667, 0.4393], ["N", 0.3333, 0.1667, 0.4393], ["N", 0.5, 0.5, 0.4393], ["N", 0.6667, 0.8333, 0.4393], ["N", 0.5, 0.0, 0.4393], ["N", 0.6667, 0.3333, 0.4393], ["N", 0.8333, 0.6667, 0.4393], ["N", 0.8333, 0.1667, 0.4393], ["Ga", 0.0, 0.5, 0.3955], ["Ga", 0.1667, 0.8333, 0.3955], ["Ga", 0.0, 0.0, 0.3955], ["Ga", 0.1667, 0.3333, 0.3955], ["Ga", 0.3333, 0.6667, 0.3955], ["Ga", 0.3333, 0.1667, 0.3955], ["Ga", 0.5, 0.5, 0.3955], ["Ga", 0.6667, 0.8333, 0.3955], ["Ga", 0.5, 0.0, 0.3955], ["Ga", 0.6667, 0.3333, 0.3955], ["Ga", 0.8333, 0.6667, 0.3955], ["Ga", 0.8333, 0.1667, 0.3955], ["N", 0.1667, 0.6667, 0.3812], ["N", 0.3333, 1.0, 0.3812], ["N", 0.1667, 0.1667, 0.3812], ["N", 0.3333, 0.5, 0.3812], ["N", 0.5, 0.8333, 0.3812], ["N", 0.5, 0.3333, 0.3812], ["N", 0.6667, 0.6667, 0.3812], ["N", 0.8333, 1.0, 0.3812], ["N", 0.6667, 0.1667, 0.3812], ["N", 0.8333, 0.5, 0.3812], ["N", 0.0, 0.8333, 0.3812], ["N", 1.0, 0.3333, 0.3812], ["H", 0.3333, 1.0, 0.3584], ["H", 0.1667, 0.1667, 0.3584], ["H", 0.3333, 0.5, 0.3584], ["H", 0.5, 0.8333, 0.3584], ["H", 0.6667, 0.6667, 0.3584], ["H", 0.6667, 0.1667, 0.3584], ["H", 0.8333, 0.5, 0.3584], ["H", 0.0, 0.8333, 0.3584], ["H", 1.0, 0.3333, 0.3584], ["Ga", 0.0049, 0.5025, 0.0006], ["Ga", 0.1742, 0.8352, 0.9995], ["Ga", 0.0123, 0.0079, 0.0021], ["Ga", 0.1724, 0.3347, 0.9968], ["Ga", 0.3379, 0.6669, 0.0004], ["Ga", 0.3379, 0.1708, 0.9975], ["Ga", 0.5059, 0.5019, 0.9993], ["Ga", 0.669, 0.8371, 0.0005], ["Ga", 0.5051, 0.004, 0.0005], ["Ga", 0.6725, 0.3354, 0.0002], ["Ga", 0.838, 0.678, 0.0028], ["Ga", 0.8405, 0.167, 0.0002], ["N", 0.1721, 0.6679, 0.0143], ["N", 0.338, 0.0038, 0.0139], ["N", 0.1757, 0.174, 0.0147], ["N", 0.3367, 0.5005, 0.0136], ["N", 0.5012, 0.8359, 0.0143], ["N", 0.5053, 0.3349, 0.0141], ["N", 0.6692, 0.6705, 0.0155], ["N", 0.8398, 0.0011, 0.0148], ["N", 0.6733, 0.1689, 0.0147], ["N", 0.8389, 0.5073, 0.0139], ["N", 0.0101, 0.8388, 0.0149], ["N", 0.0062, 0.3364, 0.0133], ["Ga", 0.1677, 0.6672, 0.058], ["Ga", 0.334, 0.0012, 0.0575], ["Ga", 0.169, 0.1688, 0.0579], ["Ga", 0.3333, 0.4992, 0.0574], ["Ga", 0.4999, 0.8337, 0.0581], ["Ga", 0.5001, 0.3331, 0.0575], ["Ga", 0.6661, 0.6667, 0.0585], ["Ga", 0.834, 0.0001, 0.0582], ["Ga", 0.6674, 0.1669, 0.0581], ["Ga", 0.8338, 0.5006, 0.0581], ["Ga", 0.0021, 0.8345, 0.0585], ["Ga", 0.0016, 0.3336, 0.0574], ["N", 0.0, 0.5, 0.0725], ["N", 0.1667, 0.8333, 0.0725], ["N", 0.0, 0.0, 0.0725], ["N", 0.1667, 0.3333, 0.0725], ["N", 0.3333, 0.6667, 0.0725], ["N", 0.3333, 0.1667, 0.0725], ["N", 0.5, 0.5, 0.0725], ["N", 0.6667, 0.8333, 0.0725], ["N", 0.5, 0.0, 0.0725], ["N", 0.6667, 0.3333, 0.0725], ["N", 0.8333, 0.6667, 0.0725], ["N", 0.8333, 0.1667, 0.0725], ["Ga", 0.0, 0.5, 0.1163], ["Ga", 0.1667, 0.8333, 0.1163], ["Ga", 0.0, 0.0, 0.1163], ["Ga", 0.1667, 0.3333, 0.1163], ["Ga", 0.3333, 0.6667, 0.1163], ["Ga", 0.3333, 0.1667, 0.1163], ["Ga", 0.5, 0.5, 0.1163], ["Ga", 0.6667, 0.8333, 0.1163], ["Ga", 0.5, 0.0, 0.1163], ["Ga", 0.6667, 0.3333, 0.1163], ["Ga", 0.8333, 0.6667, 0.1163], ["Ga", 0.8333, 0.1667, 0.1163], ["N", 0.1667, 0.6667, 0.1306], ["N", 0.3333, 1.0, 0.1306], ["N", 0.1667, 0.1667, 0.1306], ["N", 0.3333, 0.5, 0.1306], ["N", 0.5, 0.8333, 0.1306], ["N", 0.5, 0.3333, 0.1306], ["N", 0.6667, 0.6667, 0.1306], ["N", 0.8333, 1.0, 0.1306], ["N", 0.6667, 0.1667, 0.1306], ["N", 0.8333, 0.5, 0.1306], ["N", 0.0, 0.8333, 0.1306], ["N", 1.0, 0.3333, 0.1306], ["Ga", 0.1667, 0.6667, 0.1744], ["Ga", 0.3333, 1.0, 0.1744], ["Ga", 0.1667, 0.1667, 0.1744], ["Ga", 0.3333, 0.5, 0.1744], ["Ga", 0.5, 0.8333, 0.1744], ["Ga", 0.5, 0.3333, 0.1744], ["Ga", 0.6667, 0.6667, 0.1744], ["Ga", 0.8333, 1.0, 0.1744], ["Ga", 0.6667, 0.1667, 0.1744], ["Ga", 0.8333, 0.5, 0.1744], ["Ga", 0.0, 0.8333, 0.1744], ["Ga", 1.0, 0.3333, 0.1744], ["N", 0.0, 0.5, 0.1887], ["N", 0.1667, 0.8333, 0.1887], ["N", 0.0, 0.0, 0.1887], ["N", 0.1667, 0.3333, 0.1887], ["N", 0.3333, 0.6667, 0.1887], ["N", 0.3333, 0.1667, 0.1887], ["N", 0.5, 0.5, 0.1887], ["N", 0.6667, 0.8333, 0.1887], ["N", 0.5, 0.0, 0.1887], ["N", 0.6667, 0.3333, 0.1887], ["N", 0.8333, 0.6667, 0.1887], ["N", 0.8333, 0.1667, 0.1887], ["Ga", 0.0, 0.5, 0.2325], ["Ga", 0.1667, 0.8333, 0.2325], ["Ga", 0.0, 0.0, 0.2325], ["Ga", 0.1667, 0.3333, 0.2325], ["Ga", 0.3333, 0.6667, 0.2325], ["Ga", 0.3333, 0.1667, 0.2325], ["Ga", 0.5, 0.5, 0.2325], ["Ga", 0.6667, 0.8333, 0.2325], ["Ga", 0.5, 0.0, 0.2325], ["Ga", 0.6667, 0.3333, 0.2325], ["Ga", 0.8333, 0.6667, 0.2325], ["Ga", 0.8333, 0.1667, 0.2325], ["N", 0.1667, 0.6667, 0.2469], ["N", 0.3333, 1.0, 0.2469], ["N", 0.1667, 0.1667, 0.2469], ["N", 0.3333, 0.5, 0.2469], ["N", 0.5, 0.8333, 0.2469], ["N", 0.5, 0.3333, 0.2469], ["N", 0.6667, 0.6667, 0.2469], ["N", 0.8333, 1.0, 0.2469], ["N", 0.6667, 0.1667, 0.2469], ["N", 0.8333, 0.5, 0.2469], ["N", 0.0, 0.8333, 0.2469], ["N", 1.0, 0.3333, 0.2469], ["H", 0.3333, 1.0, 0.2697], ["H", 0.1667, 0.1667, 0.2697], ["H", 0.3333, 0.5, 0.2697], ["H", 0.5, 0.8333, 0.2697], ["H", 0.6667, 0.6667, 0.2697], ["H", 0.6667, 0.1667, 0.2697], ["H", 0.8333, 0.5, 0.2697], ["H", 0.0, 0.8333, 0.2697], ["H", 1.0, 0.3333, 0.2697], ["N", 0.4741, 0.9942, 0.6723], ["Hf", 0.5813, 0.5862, 0.7065], ["N", 0.6468, 0.6427, 0.8479], ["O", 0.2928, 0.8216, 0.9064], ["O", 0.9419, 0.1473, 0.7232], ["O", 0.9509, 0.0153, 0.9051], ["O", 0.8024, 0.2729, 0.8949], ["O", 0.6866, 0.342, 0.6683], ["N", 0.4119, 0.4011, 0.7282], ["N", 0.4982, 0.1815, 0.7202], ["O", 0.8046, 0.9547, 0.8448], ["N", 0.3664, 0.3468, 0.8448], ["O", 0.4197, 0.451, 0.7882], ["Hf", 0.1612, 0.1687, 0.9293], ["O", 0.1162, 0.025, 0.7884], ["Hf", 0.1329, 0.8279, 0.8829], ["O", 0.0761, 0.2143, 0.8266], ["O", 0.7567, 0.7853, 0.7082], ["Hf", 0.0503, 0.0735, 0.751], ["O", 0.9507, 0.9619, 0.6682], ["O", 0.1689, 0.313, 0.9561], ["Zr", 0.282, 0.4301, 0.8755], ["O", 0.604, 0.9853, 0.7818], ["O", 0.517, 0.0264, 0.9584], ["Hf", 0.2987, 0.2781, 0.6919], ["Hf", 0.0821, 0.3812, 0.806], ["Hf", 0.5354, 0.3282, 0.7517], ["O", 0.162, 0.2914, 0.7709], ["O", 0.8329, 0.6458, 0.6709], ["N", 0.6934, 0.3436, 0.9574], ["O", 0.5884, 0.3128, 0.8372], ["Hf", 0.1813, 0.6505, 0.932], ["Hf", 0.492, 0.0727, 0.8022], ["O", 0.1606, 0.4832, 0.723], ["Hf", 0.2555, 0.2289, 0.8065], ["O", 0.0107, 0.5279, 0.9588], ["O", 0.8651, 0.0512, 0.777], ["Zr", 0.9719, 0.8289, 0.6969], ["O", 0.9575, 0.3861, 0.8379], ["Hf", 0.1577, 0.6721, 0.6904], ["N", 0.6536, 0.0088, 0.7191], ["Hf", 0.3748, 0.1837, 0.8704], ["O", 0.9983, 0.6567, 0.7206], ["Hf", 0.5141, 0.6651, 0.937], ["O", 0.125, 0.2412, 0.8863], ["N", 0.7001, 0.5158, 0.7297], ["Zr", 0.797, 0.9809, 0.6941], ["Hf", 0.5235, 0.3548, 0.9326], ["N", 0.5155, 0.1657, 0.9044], ["Hf", 0.7774, 0.3642, 0.8143], ["O", 0.4381, 0.6337, 0.8929], ["Hf", 0.0091, 0.0465, 0.8616], ["O", 0.4837, 0.4762, 0.6698], ["O", 0.0264, 0.0141, 0.9605], ["Hf", 0.7976, 0.6435, 0.8741], ["O", 0.695, 0.1578, 0.8275], ["O", 0.6485, 0.2348, 0.775], ["O", 0.3688, 0.3263, 0.9035], ["O", 0.8428, 0.5181, 0.8494], ["Hf", 0.4758, 0.8322, 0.7009], ["O", 0.6211, 0.9637, 0.8896], ["O", 0.1805, 0.7564, 0.8456], ["O", 0.3426, 0.1608, 0.6656], ["Hf", 0.5546, 0.4729, 0.8224], ["Hf", 0.3478, 0.0079, 0.933], ["N", 0.0063, 0.7095, 0.7856], ["Hf", 0.6113, 0.7891, 0.8701], ["O", 0.2375, 0.5195, 0.8389], ["N", 0.5186, 0.5093, 0.9573], ["N", 0.1529, 0.3075, 0.6713], ["O", 0.7017, 0.4824, 0.7903], ["Hf", 0.0161, 0.3323, 0.6965], ["N", 0.6621, 0.8356, 0.9584], ["Zr", 0.8439, 0.8826, 0.939], ["O", 0.3276, 0.6856, 0.6697], ["Hf", 0.8437, 0.5479, 0.94], ["O", 0.852, 0.7116, 0.9603], ["N", 0.1438, 0.835, 0.6721], ["N", 0.2985, 0.874, 0.7935], ["N", 0.2988, 0.8205, 0.7224], ["Zr", 0.6949, 0.177, 0.9371], ["Hf", 0.318, 0.4959, 0.7523], ["Zr", 0.3166, 0.0119, 0.701], ["O", 0.8249, 0.1597, 0.6691], ["O", 0.9104, 0.335, 0.7823], ["Hf", 0.3116, 0.7156, 0.822], ["O", 0.6247, 0.8409, 0.6684], ["Hf", 0.1773, 0.725, 0.762], ["O", 0.8198, 0.3125, 0.719], ["Zr", 0.8261, 0.6708, 0.7645], ["O", 0.2026, 0.8283, 0.9586], ["N", 0.217, 0.0302, 0.8999], ["Zr", 0.7686, 0.1499, 0.7566], ["Hf", 0.6192, 0.1192, 0.8703], ["O", 0.1373, 0.5026, 0.8983], ["O", 0.7216, 0.7516, 0.7842], ["N", 0.9956, 0.4858, 0.6722], ["Hf", 0.1133, 0.8682, 0.8153], ["O", 0.4697, 0.6677, 0.7269], ["N", 0.7005, 0.4945, 0.9074], ["Hf", 0.6354, 0.1622, 0.6928], ["O", 0.8323, 0.1544, 0.9591], ["O", 0.4338, 0.0429, 0.847], ["Hf", 0.7141, 0.9073, 0.8035], ["O", 0.5178, 0.8077, 0.8301], ["O", 0.3403, 0.6555, 0.9571], ["Hf", 0.8261, 0.4854, 0.6981], ["O", 0.7175, 0.7565, 0.9042], ["N", 0.9932, 0.6447, 0.9047], ["O", 0.2096, 0.0754, 0.8401], ["N", 0.9835, 0.8395, 0.8555], ["O", 0.9553, 0.8679, 0.7416], ["N", 0.1808, 0.0851, 0.7161], ["Hf", 0.9522, 0.4551, 0.8788], ["N", 0.3379, 0.1686, 0.955], ["O", 0.4055, 0.1931, 0.7868], ["N", 0.2281, 0.5891, 0.783]]}, "definitions": "The barrier for holes is the channel's valence edge less the insulator's, and that for electrons is the insulator's conduction edge less the channel's. By our own rule, the glass's valence edge passes over one filled level for every 20 anions, which in oxides usually puts it 0.2 to 0.7 eV under the highest, and with nitrogen can put it further. Its conduction edge passes over up to as many empty levels that are spread over fewer than ten atoms.", "run_times": ["r²SCAN and HSE06 on the channel's crystal (4 atoms): 11 s on 16 vCPUs (Intel Xeon).", "melt, quench and vibrations of the glass with PET-MAD, 6 runs (96 atoms): 1,686 to 1,730 s each on 4 vCPUs (AMD EPYC).", "r²SCAN relaxation of the glass in the DFT code, 6 runs (96 atoms): 181 to 949 s each on 16 vCPUs (AMD EPYC, Intel Xeon).", "levels of the glass in the DFT code, once with HSE06 and twice with dielectric-dependent PBE0, 6 runs (96 atoms): 407 to 654 s each on 16 vCPUs (AMD EPYC, Intel Xeon).", "melt and quench of the insulator on the channel with PET-MAD, 10 runs (285 atoms): 857 to 1,638 s each on 16 vCPUs (AMD EPYC, Intel Xeon).", "r²SCAN relaxation of the stack in the DFT code, 10 runs (375 atoms): 457 to 1,540 s each on 16 vCPUs (Intel Xeon)."]}